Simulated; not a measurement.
{"formula": "Ba2CoWO6", "space_group": "Fm-3m", "property": "relaxed structure and ground state", "method": {"name": "r²SCANh", "program": "dft", "in_general": "The crystal is relaxed with density functional theory in a plane-wave PAW code, using r²SCANh, a hybrid of r²SCAN with a tenth of exact exchange, with spin. DFT starts from a learned potential's guess (PET-MAD or PET-OMat) where that lies near the starting structure, and from the starting structure too where the guess goes far. A few collinear magnetic orders are tried wherever a moment survives, and the relaxation keeps the starting symmetry unless such an order lowers it. All this is at 0 K, for perfectly ordered crystals, without zero-point energy, spin–orbit coupling, a Hubbard U or long-range dispersion forces. Here r²SCAN relaxes each crystal first and searches its magnetic orders. r²SCANh then relaxes it again on a coarser k-mesh, and its energy is corrected to the usual mesh by the change that r²SCAN shows between the two. That leaves an error of about 2 meV per atom in an insulator, and up to 20 in a metal. Where both functionals give a crystal no moments and a gap of over 0.15 eV, and r²SCAN shows that the coarser mesh displaces its structure, that is corrected in the same way.", "caveats": ["The hcp Co that was compared keeps the crystal's symmetry. In our tests in HSE06, a state of its d orbitals with lower symmetry lay up to 0.11 eV per atom below that, though still above fcc Co."]}, "notes": ["The hcp Co that was compared keeps the crystal's symmetry. In our tests in HSE06, a state of its d orbitals with lower symmetry lay up to 0.11 eV per atom below that, though still above fcc Co."], "caution": "Some of these results are doubtful; see the notes after them.", "values": {"volume_Å3_per_atom": 13.27, "density_g_per_cm3": 7.68, "formation_energy_eV_per_atom": -2.671, "band_gap_eV": 2.21, "least_direct_gap_eV": 2.81, "magnetic_order": "ferromagnetic", "net_spin_moment_μB_per_formula_unit": 3.0, "largest_atomic_spin_moment_μB": 2.65}, "structure": {"cell": {"a": 8.097}, "sites": [["Ba", "8c", 0.25, 0.25, 0.25], ["Co", "4a", 0, 0, 0], ["W", "4b", 0.5, 0.5, 0.5], ["O", "24e", 0.2626, 0, 0]], "relaxed_in": "r²SCANh", "starting_structure": "a measured one from the Crystallography Open Database", "before_relaxation": {"space_group": "Fm-3m", "cell": {"a": 8.108}, "sites": [["Ba", "8c", 0.25, 0.25, 0.25], ["Co", "4a", 0, 0, 0], ["W", "4b", 0.5, 0.5, 0.5], ["O", "24e", 0.2625, 0, 0]]}}, "measured": ["Measured at an unlisted temperature: a = 8.108 Å (Martínez-Lope et al., European Journal of Inorganic Chemistry, page 2463, 2002; COD 4031514). The relaxed volume is 0.4% smaller. In the measured cell, the relaxed fractional coordinates put every atom within 0.01 Å of its measured place."], "notes_on_the_results": {"notes": ["Relaxed Ba₂CoWO₆: space group Fm-3m, 10 atoms in the primitive cell, 13.27 Å³ per atom, 7.68 g/cm³", "Neighbours: Ba has 12 O at 2.86 Å [BaO₁₂ cuboctahedron]. Co has 6 O at 2.13 Å [CoO₆ octahedron]. W has 6 O at 1.92 Å [WO₆ octahedron]. O has 1 W at 1.92 Å, 1 Co at 2.13 Å (W–O–Co 180°) and 4 Ba at 2.86 Å. The shortest Ba–Co distance is 3.51 Å and Ba–W 3.51 Å.", "Formation energy: −2.671 eV per atom, from bcc Ba (space group Im-3m), ferromagnetic fcc Co (space group Fm-3m; r²SCANh puts this form 136 meV per atom lower than hcp Co), bcc W (space group Im-3m) and O₂ molecules.", "Magnetism: ferromagnetic, with a net moment of 3.00 μB per formula unit (μ₀M = 0.263 T). The moments within atomic spheres, whose radii are about 0.4 of each atom's shortest bond and so grow with it, are Co 2.65, O 0.04 μB. r²SCAN searched the magnetic orders from 11 collinear starts, and its best with opposed spins was then relaxed in r²SCANh too. In r²SCANh that lies 0.0 meV per Co above parallel spins, which is too little to rank them. In r²SCAN itself, the best order with opposed spins lies 1.2 meV per Co above parallel spins.", "This state shifts atoms by up to 0.01 Å, which is averaged out in the structure above.", "r²SCAN had relaxed the crystal to 13.30 Å³ per atom.", "Band gap (r²SCANh): 2.21 eV, indirect, from X to Γ. Both edges belong to the minority spin. The least direct gap within one spin is 2.81 eV, at X. On this structure r²SCAN's gap is 0.72 eV, and its least direct gap within one spin is 1.38 eV."]}, "run_times": {"this_calculation": ["r²SCAN single point, 17 runs: from 3 s (10 atoms, 5×5×5 k-mesh, light settings) to 4.6 min (20 atoms, 32 k-points, spin-polarised) on 4 vCPUs, summing to 8.7 min.", "r²SCAN single point, 5 runs (20 atoms, spin-polarised): from 7 s (54 k-points, light settings) to 1.7 min (150 k-points) on 16 vCPUs, summing to 2.8 min.", "r²SCAN relaxation, 4 runs (spin-polarised): from 25 s (10 atoms, 5×5×5 k-mesh, 7 steps) to 3.6 min (20 atoms, 72 k-points, 6 steps) on 16 vCPUs (AMD EPYC), summing to 5.7 min.", "r²SCAN relaxation, with its SCF unconverged (20 atoms, 72 k-points, spin-polarised): 40 s on 16 vCPUs (AMD EPYC).", "r²SCANh single point, 6 runs (spin-polarised): from 29 s (10 atoms, 4×4×4 k-mesh) to 8.9 min (20 atoms, 32 k-points) on 16 vCPUs, summing to 15 min.", "PBEsol+U single point, 6 runs (spin-polarised): from 5 s (10 atoms, 16 k-points) to 22 s (20 atoms, 8 k-points) on 4 vCPUs (AMD EPYC), summing to 58 s.", "PBEsol+U search for the lowest filling of the orbitals, 3 runs (spin-polarised, light settings): from 11 s (10 atoms, 16 k-points) to 47 s (20 atoms, 8 k-points) on 4 vCPUs (AMD EPYC), summing to 70 s.", "r²SCANh relaxation, 3 runs (spin-polarised): from 1.8 min (10 atoms, 4×4×4 k-mesh, 5 steps) to 11 min (20 atoms, 32 k-points, 5 steps) on 16 vCPUs, summing to 18 min.", "r²SCAN single point with band energies (10 atoms, 7×7×7 k-mesh, bands at 114 k-points, spin-polarised): 23 s on 16 vCPUs (Intel Xeon).", "r²SCAN single point with band energies (10 atoms, 7×7×7 k-mesh, bands at 9 k-points, spin-polarised): 30 s on 4 vCPUs (AMD EPYC).", "Together these used 12 vCPU-hours."]}}